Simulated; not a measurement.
{"formula": "Sc4GeTe3", "space_group": "Cmmm", "property": "electron–phonon coupling and superconductivity", "method": {"name": "Harmonic phonons and their coupling to the electrons by linear response in PBEsol, with spin–orbit coupling, and then the isotropic Eliashberg equations, with an assumed μ* of 0.13, the conventional value (arXiv:cond-mat/9604124), which we take at the phonons' root mean square energy", "program": "dft", "known_error": "In our tests on 11 heavy superconductors it gave 0.4 to 3.4 times the measured transition temperatures, and typically 0.8 times."}, "notes": ["The mesh of phonons stands for a supercell 11 Å wide. The electrons' smearing of 0.4 eV, with which the phonons were calculated, can hide a weak charge-density wave. For the sums over the Fermi surface, the phonons and their coupling were interpolated onto a much denser mesh.", "A transition temperature of zero means that none was found down to 0.1 K.", "It's in PBEsol since we don't run r²SCAN's linear response with spin–orbit coupling."], "caution": "Some of these results are doubtful; see the notes after them.", "structure": {"cell": {"a": 8.271, "b": 11.621, "c": 4.076}, "sites": [["Sc", "4g", 0.2794, 0, 0], ["Sc", "4j", 0, 0.2689, 0.5], ["Ge", "2c", 0.5, 0, 0.5], ["Te", "2d", 0, 0, 0.5], ["Te", "4e", 0.25, 0.25, 0]], "relaxed_in": "r²SCAN", "starting_structure": "a calculated one from the Alexandria database"}, "values": {"electron_phonon_coupling_lambda": 0.28, "lambda_by_the_element_that_moves": {"Sc": 0.15, "Ge": 0.03, "Te": 0.1}, "three_lowest_branches_share_of_lambda_percent": 18, "most_strongly_coupled_share_of_the_zone_that_gives_half_of_lambda_percent": 43, "superconducting_temperature_K": 0.0, "superconducting_temperature_at_other_mu_star_K": {"0.10": 0, "0.16": 0}, "superconducting_temperature_anisotropic_K": 0.0, "sommerfeld_coefficient_with_phonon_enhancement_mJ_per_K2_per_mol_of_formula_units": 12, "states_of_both_spins_at_fermi_level_per_eV_per_atom": 0.49, "plasma_energy_eV": 3.4, "root_mean_square_fermi_speed_1e6_m_per_s": 0.46, "coupling_weighted_logarithmic_mean_phonon_energy_meV": 16, "coupling_weighted_root_mean_square_phonon_energy_meV": 20, "lambda_times_mean_square_phonon_energy_meV2": 110, "phonon_energy_below_which_half_of_lambda_lies_meV": 21, "highest_phonon_energy_meV": 30}, "ground_state": {"method": "r²SCAN", "program": "dft", "energy_above_hull_meV_per_atom": 15, "magnetic_order": "none"}, "notes_on_the_results": {"notes": ["The values aren't for the structure given, but for the one to which it relaxes again in PBEsol without spin–orbit coupling, where its volume is 4.1% smaller.", "With an eighth of the points on the mesh for the Fermi surface, λ comes out within 1%. The full mesh's density of states is within 3% of the converged one. The phonons' own mesh wasn't refined. The phonons were calculated directly at none of the wavevectors that would double the primitive cell, so an instability there could be missed."]}, "run_times": {"this_property": ["PBEsol single point, 2 runs (8 atoms): 3 s (54 k-points) and 15 s (432 k-points) on 4 vCPUs (Intel Xeon).", "PBEsol relaxation (8 atoms, 224 k-points, 5 steps): 17 s on 4 vCPUs (Intel Xeon 6975P-C).", "PBEsol+SOC DFPT electron–phonon coupling with its ground state, Boltzmann resistivity and Eliashberg equations (8 atoms, 243 k-points, 9-point q-mesh, 4,608-point fine k- and q-mesh): 81 min on 60 vCPUs (Intel Xeon).", "Together these used 81 vCPU-hours."]}}